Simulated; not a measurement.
{"formula": "NbNi6Cu", "space_group": "P-6m2", "property": "plasma frequency and Fermi velocity", "method": {"name": "r²SCAN", "program": "The DFT code and BoltzTraP2 26.3.1", "known_error": "In our tests on 28 metals, its plasma frequencies missed the measured ones by 13% in the median and were mostly too high, most of all in the magnets Fe and FeSn, at 1.7 and 2.6 times the measured."}, "notes": ["BoltzTraP2 interpolated the bands from 1190 irreducible k-points. The sums over the Fermi surface are at 300 K, without spin–orbit coupling. The plasma frequency is Drude's, unscreened. All electrons are taken to have one mean free path λ, which isn't calculated. Correlations that make electrons heavier are left out."], "values": {"plasma_frequency_eV": 2.4, "rms_fermi_velocity_1e5_m_per_s": 2.14, "resistivity_times_mean_free_path_1e-16_ohm_m2": 21.4, "lowest_plasma_frequency_eV": 2.39, "highest_plasma_frequency_eV": 2.43, "resistivity_times_mean_free_path_along_best_axis_1e-16_ohm_m2": 19.3, "resistivity_times_mean_free_path_along_worst_axis_1e-16_ohm_m2": 22.6}, "structure": {"cell": {"a": 5.084, "c": 4.066}, "sites": [["Nb", "1a", 0, 0, 0], ["Ni", "3j", 0.4998, 0.5002, 0], ["Ni", "3k", 0.8272, 0.1728, 0.5], ["Cu", "1d", "1/3", "2/3", 0.5]], "relaxed_in": "r²SCAN", "starting_structure": "a calculated one from the Alexandria database"}, "ground_state": {"method": "r²SCAN", "program": "dft", "energy_above_hull_meV_per_atom": 77, "magnetic_order": "none"}, "notes_on_the_results": {"notes": ["The plasma frequency is 2.39 eV in the ab plane and 2.43 along c, with a root mean square of 2.40. On their own k-mesh, these sums have 0.55 states per eV and atom at the Fermi level.", "The resistivity times λ is 22.6 × 10⁻¹⁶ Ω m² in the ab plane and 19.3 along c, with a harmonic mean of 21.4."]}, "run_times": {"this_property": ["r²SCAN single point with band energies, 2 runs (8 atoms, 640 k-points): 56 s (bands at 84 k-points) and 82 s (bands at 189 k-points) on 4 vCPUs (Intel Xeon).", "r²SCAN single point with band energies, 6 runs (8 atoms, 640 k-points): from 20 s (bands at 320 k-points) to 31 s (bands at 595 k-points) on 16 vCPUs (Intel Xeon), summing to 2.6 min.", "BoltzTraP2, band interpolation and Boltzmann transport, 4 runs (8 atoms, 9 bands): from 6 s (189 irreducible k-points) to 20 s (1,190 irreducible k-points) on 4 vCPUs (AMD EPYC), summing to 42 s.", "Together these used 53 vCPU-minutes."]}}